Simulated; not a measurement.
{"formula": "CuAu6Zn2", "space_group": "P4_2/mnm", "property": "Bader charges", "method": {"name": "r²SCAN, with Bader's analysis of the density", "program": "our DFT code", "known_error": "In our tests on over 100 crystals, our DFT code's and VASP's mean charges of an element differed by 0.01 e in the median, and by about 0.3 e at most, in perchlorates, where our DFT code's match a calculation with all the electrons."}, "notes": ["Sites are numbered by element in the order of the structure's list, and are given only where an element's atoms differ by 0.05 e or more.", "A Bader charge is not an oxidation state: in a salt it's usually smaller, and in an alloy it also counts how the atoms share the space.", "Our own script averages the atoms' charges, and gives any maximum of the density on a bond between two like atoms of a non-metal or metalloid to those atoms.", "Electrons between the atoms, as in an electride, count as an atom's unless the density has a maximum there.", "The values leave out spin–orbit coupling."], "values": {"mean_charges_e": {"Cu": 0.37, "Au": -0.29, "Zn": 0.7}, "charges_of_unlike_sites_e": {"Au1": -0.33, "Au2": -0.28}, "mean_basin_volumes_Å3": {"Cu": 10.9, "Au": 18.5, "Zn": 11.1}}, "structure": {"cell": {"a": 8.313, "c": 4.173}, "sites": [["Cu", "2a", 0, 0, 0], ["Au", "4f", 0.3621, 0.3621, 0], ["Au", "8i", 0.0147, 0.3225, 0], ["Zn", "4g", 0.3141, 0.6859, 0]], "relaxed_in": "r²SCAN", "starting_structure": "a calculated one from the Alexandria database"}, "ground_state": {"method": "r²SCAN", "program": "our DFT code", "energy_above_hull_meV_per_atom": 2, "magnetic_order": "none"}, "run_times": {"this_property": ["Our DFT code, r²SCAN single point with Bader charges (18 atoms, 300 k-points): 74 s on 4 vCPUs (AMD EPYC)."]}}